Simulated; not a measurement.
{"formula": "Zr6Ga2B", "space_group": "P-62m", "property": "electric field gradients and quadrupole couplings", "method": {"name": "r²SCAN", "program": "dft", "known_error": "In our tests on 74 crystals, 83 quadrupole couplings of various elements lay typically 10% from the measured ones, and within 25% four times in five, though small ones can be far off."}, "notes": ["The gradients are for atoms at rest. Vzz is the tensor's principal value of largest size. A coupling is the size of eQVzz/h, for the isotope's tabulated quadrupole moment Q (Stone, IAEA, INDC(NDS)-0833, 2021). A site's number counts its element's sites in the structure's order."], "caution": "Some of these results are doubtful; see the notes after them.", "values": {"sites": {"Zr1": {"Vzz_1e21_V_per_m2": 5.21, "asymmetry": 0.66, "isotope": "91Zr", "quadrupole_coupling_size_MHz": 22.2, "highest_NQR_line_MHz": 6.21}, "Zr2": {"Vzz_1e21_V_per_m2": -5.97, "asymmetry": 0.15, "isotope": "91Zr", "quadrupole_coupling_size_MHz": 25.4, "highest_NQR_line_MHz": 7.58}, "Ga": {"Vzz_1e21_V_per_m2": 9.04, "asymmetry": 0.0, "Vzz_axis": "along c", "isotope": "69Ga", "quadrupole_coupling_size_MHz": 37.4, "highest_NQR_line_MHz": 18.7}, "B": {"Vzz_1e21_V_per_m2": -0.92, "asymmetry": 0.0, "isotope": "11B", "quadrupole_coupling_size_MHz": 0.899, "highest_NQR_line_MHz": 0.449}}}, "structure": {"cell": {"a": 7.559, "c": 3.526}, "sites": [["Zr", "3f", 0.2371, 0, 0], ["Zr", "3g", 0.5972, 0, 0.5], ["Ga", "2c", "1/3", "2/3", 0], ["B", "1b", 0, 0, 0.5]], "relaxed_in": "r²SCAN", "starting_structure": "a calculated one from the Open Quantum Materials Database"}, "ground_state": {"method": "r²SCAN", "program": "dft", "energy_above_hull_meV_per_atom": 51, "magnetic_order": "none", "kind_of_order_is_decided_in_this_method": false}, "notes_on_the_results": {"notes": ["By Löwdin's projections, Ga's p orbital along the axis of Vzz holds 0.76 electrons, and the two across it 0.96 each on average. These counts move charge from anions to cations, so they compare only between sites with like neighbours, and to about 0.03 electron. In our tests such counts followed large changes of a gradient, but not always those of about 10%.", "At Zr1, Zr2 and B, a coarser mesh of k-points may change the gradient by up to a quarter, or by 0.04 × 10²¹ V/m² where it is small.", "The remaining notes are on the crystal's structure and ground state.", "The magnetic order is undecided, since the lowest states are too close to rank with confidence."]}, "run_times": {"this_property": ["r²SCAN single point with electric field gradients (9 atoms, 2,783 k-points): 15 s on 16 vCPUs (AMD EPYC).", "r²SCAN single point with electric field gradients (9 atoms, 1,458 k-points): 32 s on 4 vCPUs (AMD EPYC).", "r²SCAN single point (9 atoms, 686 k-points): 29 s on 4 vCPUs (AMD EPYC).", "Together these used 8.1 vCPU-minutes."]}}